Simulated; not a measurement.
{"film": "amorphous In–Zn oxide (In:Zn = 1:1)", "defect": "one added H", "method": "Plane-wave PAW DFT in VASP 6.6.1, with the potentials In_d, Ga_d_GW, Zn, O and H, at 450 eV, in a periodic amorphous cell of about 72 metal atoms, made self-consistent at the one k-point (¼, ¼, ¼). Each run begins with a rough one in PBEsol, which in a charged cell gives a BRMIX warning, as it starts from neutral atoms. Every run is a single point at a structure that r²SCAN relaxed in our DFT code, in a cell that a learned potential had quenched. A defect's structure is a minimum from a search about one site. It needn't be the lowest there, nor its charge the stable one. The cell has one defect for about 100 O, and a uniform background cancels any charge. Its O are matched to the perfect film's by the least movement, which also names any vacant site, and a distance from the defect is from the nearest of that site and its H. r²SCAN and LAK are meta-GGAs, and HSE06 is a screened hybrid. A quadrupole coupling, as NMR sees it, is C_Q = eQV_zz/h, where V_zz is the largest principal value in size of the electric field gradient at the nucleus, with the atoms at rest and no spin. η is that tensor's asymmetry, from 0 to 1, and near 1 the sign of C_Q means little. Q is 2.85783 for ²H, −25.58 for ¹⁷O, 772 for ¹¹⁵In, 107 for ⁷¹Ga and 122 for ⁶⁷Zn, in mb (Pyykkö, Mol. Phys. 116, 1328, 2018), the last good to 8%. The cores are frozen, so their polarisation is left out. The atoms described are any H, any hydroxyl's O, the nearest metal to any H on metal and, where electrons are trapped, the nearby metal or pair of metals whose spheres gain most s electrons in r²SCAN. Beside an H, those must also match the metals that hold the electrons in our DFT code. If that leaves no O or no metal, the most changed one is added, which is that within 4 Å whose 1s level the defect moves most, up or down. In, Ga and Zn count as bonded to O within 2.65, 2.35 and 2.5 Å, and to H within 2.45, 2.2 and 2.25, and H to O within 1.3.", "film's_making": "The film is modelled by 7 cubic, periodic and stoichiometric cells of 162 atoms, with no surface and no hydrogen of their own. A learned potential cooled each from a melt, at 10 K/ps from 1,900 to 700 K, at no pressure. 5 more of this film's cells were dropped for beginning to crystallise. r²SCAN relaxed the cells to zero pressure, though a cube keeps a shear stress of about 1 GPa, and aged them: it put a vacancy (neutral, and +2) or a proton at each O, or a hydride beside each metal atom, relaxed, undid that and relaxed again, and kept any form that was over 0.04 eV lower with no O–O or metal–metal bond. A wider search can still find lower ones. A sputtered or ALD film isn't made so, and its structure may differ.", "known_errors": "Against PySCF's r²SCAN with all electrons in 11 small molecules, the gradients at In, Ga and Zn were on average 10 to 12% too small with the usual potentials, and 2 to 4% with semicore ones, which free the next s and p shells. With either they were about 4% too small at O, and 3% too large at H. In four cells of amorphous InGaZnO₄, semicore potentials raised In's by 10%, Ga's by 9% and Zn's by 4%. No value here is corrected for that. In five defects' cells with the usual potentials, a cutoff of 600 eV or four k-points moved an element's in r²SCAN by under 1% on average. No larger cell was tried, and no second code has repeated a film.", "lab_check": "Against seven measured couplings of Zn, Ga and O in crystalline oxides and hydroxides, r²SCAN's median miss was 20%, which misses our bar of 15%, LAK's 20% and HSE06's 18%. r²SCAN's were 20 to 26% too small at three Ga, 43% at the one Zn, and up to 17% too large at three O. With semicore potentials, which we tried afterwards, its median miss was 18%. We found none at In or H, or in a film.", "series": "Quadrupole couplings: added H atoms in amorphous In–Zn oxide (In:Zn = 1:1)", "cell": {"name": "cell 3, site 139", "atoms_with_no_defect": "In36 Zn36 O90", "side_Å": 12.68, "film's_density_g/cm³": 6.32}, "charge": "+1", "hydrogen_is": "a hydroxyl", "atoms_within_4_Å_of_the_defect_or_described_below,_by_their_numbers_in_this_cell,_xyz_in_Å": "H 162: 0.00 0.00 0.00; O 129: 0.25 0.70 -0.73; O 134: -0.31 -1.11 0.88; Zn 44: -1.90 -0.19 1.42; In 0: 2.18 -0.02 -1.23; O 112: -1.28 1.66 1.47; Zn 37: -0.83 -2.48 -0.31; In 31: -0.98 0.25 -2.45; Zn 39: 1.29 -1.48 1.87; Zn 58: -1.38 2.49 -0.31; O 146: 2.72 -1.27 0.40; O 136: -1.39 -1.82 -2.18; In 18: 0.59 2.12 2.27; O 92: 2.31 1.94 1.21; O 117: -2.52 1.38 -1.53; O 88: 0.93 -0.18 -3.18; O 157: 1.26 0.04 3.23; O 139: 0.86 -3.28 -0.96; O 131: 0.21 3.63 -0.50; O 141: -3.55 -0.82 0.63; In 35: 0.65 -2.41 -2.90; Zn 46: 2.19 3.18 -0.26; O 144: 3.10 1.84 -1.53; O 91: -2.12 -0.38 3.30", "about_this_form": ["The film doesn't go back once this defect is undone, so its changes include a lasting rearrangement."], "nuclei": [{"nucleus": "²H of atom 162", "is": "a hydroxyl's H", "neighbours_(and_how_many_O_each_metal_has)": "nearest O at 1.040 and 1.45 Å; its O has In at 2.12 Å (5 O), In at 2.16 Å (5 O), Zn at 2.46 Å (5 O)", "C_Q_MHz": {"r²SCAN": 0.119, "LAK": 0.112, "HSE06": 0.117}, "η": {"r²SCAN": 0.12, "LAK": 0.12, "HSE06": 0.12}}, {"nucleus": "¹⁷O of atom 129", "is": "a hydroxyl's O", "neighbours_(and_how_many_O_each_metal_has)": "In at 2.12 Å (5 O), In at 2.16 Å (5 O), Zn at 2.46 Å (5 O); H at 1.040 Å", "from_the_defect_Å": 1.04, "in_the_perfect_film": "In at 2.07 Å (5 O), In at 2.09 Å (5 O), Zn at 2.27 Å (5 O)", "moved_from_there_Å": 0.53, "in_the_perfect_film_in_r²SCAN": {"C_Q_MHz": -3.65, "η": 0.99}, "C_Q_MHz": {"r²SCAN": 3.5, "LAK": 3.54, "HSE06": 3.57}, "η": {"r²SCAN": 0.41, "LAK": 0.59, "HSE06": 0.34}}, {"nucleus": "¹¹⁵In of atom 31", "is": "the most changed metal within 4 Å", "neighbours": "O at 2.08, 2.09, 2.11, 2.13 and 2.16 Å; nearest metal Zn at 3.12 Å", "from_the_defect_Å": 2.65, "in_the_perfect_film": "O at 2.09, 2.09, 2.11, 2.12 and 2.16 Å; nearest metal Zn at 3.08 Å", "moved_from_there_Å": 0.13, "in_the_perfect_film_in_r²SCAN": {"C_Q_MHz": 286, "η": 0.36}, "C_Q_MHz": {"r²SCAN": 208, "LAK": 207, "HSE06": 218}, "η": {"r²SCAN": 0.71, "LAK": 0.71, "HSE06": 0.72}}], "other_atoms_within_4_Å": {"columns": "the atom (and its neighbours), its distance from the defect in Å, C_Q in MHz in the perfect film in r²SCAN, the same here in r²SCAN, LAK and HSE06, and η here in r²SCAN", "rows": ["O 134 (Zn3, was Zn4) 1.45 2.59 2.36 2.13 2.49 0.93", "Zn 44 (4 O, was 5 O) 2.38 19.1 12.0 12.2 12.2 0.29", "In 0 (5 O) 2.51 184 -151 -150 -160 0.51", "O 112 (InZn3) 2.56 -2.02 -2.65 -2.54 -2.78 0.30", "Zn 37 (4 O) 2.64 15.4 18.9 19.2 19.5 0.52", "Zn 39 (4 O) 2.71 11.1 -17.5 -17.7 -18.3 0.42", "Zn 58 (5 O, was 4 O) 2.87 -12.5 -9.0 -9.3 -9.4 0.57", "O 146 (In3Zn) 3.03 3.10 2.91 2.73 -3.08 0.98", "O 136 (In3Zn) 3.16 1.24 1.76 1.64 1.95 0.13", "In 18 (5 O) 3.16 -288 -315 -313 -331 0.36", "O 92 (In2Zn) 3.24 3.91 4.28 3.94 4.53 0.43", "O 117 (InZn3) 3.26 -2.04 1.91 1.84 1.98 0.79", "O 88 (In4) 3.32 -1.95 -1.62 -1.49 -1.74 0.69", "O 157 (In2Zn2) 3.47 -2.65 -2.70 -2.57 -2.85 0.64", "O 139 (In3Zn) 3.52 -1.88 -1.66 -1.61 -1.72 0.83", "O 131 (Zn4) 3.68 2.43 2.44 2.38 2.46 0.34", "O 141 (In2Zn2) 3.70 -1.77 -1.60 -1.50 -1.68 0.41", "In 35 (6 O) 3.83 155 189 187 199 0.90", "Zn 46 (4 O) 3.87 -15.0 -13.1 -13.4 -13.6 0.54", "O 144 (In3Zn) 3.91 -1.92 -2.03 -1.95 -2.13 0.52", "O 91 (InZn3, was InZn4) 3.95 3.09 1.28 1.32 1.24 0.39"]}, "run_times": ["r²SCAN ground state, with core levels and field gradients, in VASP, 2 runs (162 to 163 atoms): 647 to 672 s each on 16 vCPUs (AMD EPYC).", "LAK ground state, with core levels and field gradients, in VASP (163 atoms): 950 s on 16 vCPUs (AMD EPYC).", "HSE06 ground state, with core levels and field gradients, in VASP (163 atoms): 3,497 s on 16 vCPUs (AMD EPYC)."]}